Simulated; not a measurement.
{"material": "amorphous SiO₂/largely crystalline HfO₂ with an oxide layer of 75% Hg and 25% Ta", "family": "dipole layers between amorphous silica and largely crystalline hafnia", "design": {"dopant": "Hg", "codopant": "Ta", "share": 25}, "added_cations_1e14_per_cm2": {"Hg": 5.44, "Ta": 1.81}, "method": "Learned potentials made this structure. NEP89 quenched the two films, and PET-MAD relaxed them, and then, with every mass set to 25 u, melted the middle of the stack at 5000 K, held it at 3200 K for 4.5 ps, cooled it to 1400 K in 9 ps and then to 100 K, and relaxed it. r²SCAN at 500 eV (PAW, Γ point, dipole correction) then relaxed it for up to 12 steps, towards 0.12 eV/Å. Atoms tagged 0 stayed where the potentials put them, and those tagged 2 moved as one body. The undoped stacks' and crystalline oxides' values were calculated beforehand in the DFT code, with the same PAW files. A threshold shift is the vacuum step of a blank, which is the same stack with a layer of HfO₂, less this stack's.", "check_against_measurements": "This method missed its check: for six elements, differences between mean shifts were 0.32 V off, where 0.25 was allowed and predicting no change gives 0.44. That supports a large change's direction, and not its size. The other quantities are unchecked. No measured shift was compared for Hg.", "limits": "There is no silicon channel, gate metal or fixed charge, and the layer was put at the interface by hand. The potentials have no explicit long-range electrostatics. PET-MAD's energies favour large dipoles more than r²SCAN's do, so it probably exaggerates differences between layers. The slab's free faces can set its gap. The melt's height is fixed by an assumed volume for each oxide, which the added thickness mostly repeats.", "note": "This is one small glass. Its step scatters from glass to glass by 0.6 to 1.2 V, depending on the layer, so only the mean of many is a prediction. A state's shares are as the DFT code divides it among the atoms, and another division would give other shares.", "zero_of_the_shifts": "The blank only adds HfO₂ to HfO₂, which should shift nothing, yet its vacuum step lies 0.26 ± 0.05 V from that of the stack with no layer, for an unknown cause. So the zero of these shifts is unsure by about that much, and those from the blank were mostly more negative than the measured ones.", "left_out_of_the_mean_because": "the gap was under 0.2 eV", "r2SCAN": {"vacuum_step_hafnia_less_silica_eV": -1.201, "slab_gap_eV": 0.022, "highest_filled_state_shares": {"Si": 0.01, "O": 0.89, "Hf": 0.02, "Hg": 0.09, "Ta": 0.0}, "lowest_empty_state_shares": {"Si": 0.0, "O": 0.87, "Hf": 0.02, "Hg": 0.1, "Ta": 0.0}, "threshold_shift_V": 0.58, "largest_force_left_eV_per_angstrom": 0.098, "dopants": {"Hg": {"effective_coordination_number": 2.16, "oxygen_bond_angstrom": 2.106, "share_of_its_oxygens_on_Si": 0.45, "share_of_its_oxygens_on_Hf": 0.45}, "Ta": {"effective_coordination_number": 6.03, "oxygen_bond_angstrom": 2.002, "share_of_its_oxygens_on_Si": 0.18, "share_of_its_oxygens_on_Hf": 0.82}}, "Si_O_Si_bridges": 44, "oxygens_on_one_Si": 8, "O_O_bonds": 0}, "structure_from_the_learned_potentials": {"cell_angstrom": [10.5, 10.5, 30.0], "elements": "Si O O Si Si O O O O Si O O O Si O Si O Si O O O O Si O Si Si Si Si O O Si O O O Si Si Si Si O O O O Si O O O Si O O O O O O O O Si O O O O O O O O O Si O Si O Si O Si O O O Hf O O Hf O Hf Hf Hf O O Hf Hf O Hf O O O Hf O Hf O O O O O Hf Hf O O Hf O Hf O O O O O O Hf Hf O O Hf O O O O O Hf O Hf O O O Hf O Hf O O O Hf Hf O O Hf O O O O Hg Hg Hg O Ta O Ta O Hg O O O O O O Hg O O Hg", "tags": "0111101011101010110111000111001100110100100001010011111111011110001000012122112121212112222112111121222122111121111221221211222222122112121121211111111111111111111", "positions_angstrom": [[6.169, 8.598, 8.792], [0.503, 0.254, 11.893], [9.852, 3.213, 9.936], [9.734, 10.058, 11.205], [6.447, 5.824, 15.868], [3.147, 6.063, 7.033], [7.562, 6.916, 16.25], [7.966, 6.501, 6.29], [2.915, 7.401, 13.87], [9.151, 8.286, 13.425], [6.958, 4.668, 14.855], [3.481, 0.656, 8.453], [8.628, 4.726, 11.717], [1.668, 5.991, 7.723], [6.086, 5.643, 12.078], [1.436, 3.488, 6.424], [7.37, 5.864, 18.979], [1.734, 0.669, 12.886], [7.749, 8.847, 8.984], [8.739, 8.784, 14.883], [4.968, 1.181, 10.484], [1.932, 7.628, 11.506], [9.06, 3.06, 6.77], [9.16, 4.525, 7.414], [2.323, 1.757, 8.641], [10.087, 4.084, 11.3], [4.589, 4.975, 12.096], [2.006, 6.214, 10.748], [2.502, 4.258, 5.411], [5.231, 5.897, 5.633], [8.763, 7.838, 9.684], [0.052, 3.109, 12.475], [0.892, 1.212, 9.162], [1.892, 6.64, 9.203], [7.684, 6.013, 11.97], [8.914, 7.838, 16.219], [6.396, 6.218, 6.777], [1.834, 8.208, 12.997], [6.425, 4.864, 7.714], [9.197, 1.808, 7.803], [9.069, 8.899, 17.38], [5.918, 7.503, 7.633], [6.14, 3.351, 7.137], [2.119, 2.193, 7.088], [5.834, 2.175, 8.207], [2.953, 2.77, 9.775], [3.899, 4.96, 6.06], [3.478, 5.598, 11.091], [10.445, 3.09, 5.829], [4.702, 3.563, 6.388], [5.166, 6.681, 15.105], [2.86, 1.537, 12.103], [0.744, 5.234, 11.082], [8.283, 6.915, 13.194], [5.428, 8.253, 10.198], [3.846, 2.232, 11.055], [4.717, 3.411, 11.722], [9.057, 0.684, 10.246], [7.493, 2.953, 6.255], [3.94, 5.007, 13.597], [7.886, 7.016, 10.742], [9.989, 8.713, 10.3], [1.332, 1.331, 14.275], [9.209, 6.753, 8.621], [0.376, 6.528, 6.803], [5.028, 0.92, 8.871], [3.959, 2.104, 15.438], [9.854, 1.72, 9.286], [5.696, 10.062, 8.371], [9.309, 6.097, 7.173], [1.32, 4.409, 7.784], [3.634, 6.2, 14.657], [7.341, 10.071, 22.771], [5.61, 3.426, 20.916], [2.088, 2.336, 24.537], [5.592, 3.707, 23.062], [3.91, 3.467, 19.006], [9.121, 8.643, 20.907], [3.843, 6.291, 24.164], [2.146, 8.643, 21.029], [2.091, 3.706, 23.064], [5.589, 9.945, 19.085], [9.091, 8.958, 23.064], [5.601, 0.873, 20.7], [5.594, 5.146, 24.588], [7.295, 1.977, 20.442], [0.504, 7.426, 20.39], [7.34, 7.546, 22.58], [0.343, 6.292, 24.164], [0.338, 7.544, 22.58], [9.091, 7.587, 24.537], [7.227, 8.619, 19.126], [2.123, 10.257, 18.74], [5.593, 10.396, 24.587], [2.113, 2.289, 15.916], [5.363, 9.362, 16.932], [9.335, 6.193, 20.408], [8.938, 3.401, 20.936], [2.088, 7.586, 24.539], [0.507, 8.992, 19.092], [2.09, 8.956, 23.066], [7.343, 6.292, 24.163], [3.836, 7.544, 22.581], [5.425, 8.735, 20.88], [0.341, 1.043, 24.162], [0.341, 10.07, 22.774], [0.148, 2.033, 20.466], [5.578, 6.191, 20.672], [1.923, 1.013, 20.309], [7.295, 3.347, 18.923], [0.337, 2.294, 22.578], [1.938, 3.84, 17.465], [2.717, 5.975, 15.957], [8.952, 4.591, 19.17], [7.403, 7.224, 20.471], [9.091, 10.396, 24.588], [3.835, 2.294, 22.578], [5.62, 4.758, 19.171], [0.343, 4.822, 22.774], [2.092, 10.395, 24.588], [2.306, 3.482, 20.945], [5.589, 2.337, 24.533], [2.058, 6.099, 20.71], [3.793, 7.367, 20.502], [2.094, 5.144, 24.589], [3.842, 1.043, 24.162], [9.088, 2.337, 24.533], [3.842, 4.821, 22.774], [5.589, 7.587, 24.536], [9.092, 3.708, 23.062], [8.012, 1.929, 15.303], [7.342, 1.044, 24.16], [3.841, 10.07, 22.774], [7.301, 0.598, 18.82], [9.015, 0.835, 20.79], [5.591, 8.958, 23.063], [3.898, 2.04, 20.426], [7.337, 2.296, 22.577], [3.785, 5.924, 18.937], [8.978, 9.823, 19.18], [9.092, 5.146, 24.588], [3.595, 8.716, 18.919], [7.342, 4.823, 22.772], [5.679, 5.166, 17.126], [5.562, 9.04, 12.166], [5.6, 9.47, 14.805], [9.296, 2.625, 13.948], [2.413, 9.704, 13.135], [0.672, 5.246, 16.581], [10.207, 6.847, 16.005], [2.232, 4.616, 19.284], [9.58, 4.497, 17.251], [5.622, 3.15, 15.2], [0.897, 3.933, 15.246], [0.263, 8.064, 13.379], [3.977, 0.725, 18.842], [10.168, 1.073, 18.616], [1.038, 6.057, 18.428], [0.378, 3.756, 19.466], [9.113, 1.611, 16.945], [8.745, 9.49, 12.38], [1.842, 0.687, 17.046], [4.095, 7.506, 17.141]]}, "structure_after_r2SCAN": {"cell_angstrom": [10.5, 10.5, 30.0], "elements": "Si O O Si Si O O O O Si O O O Si O Si O Si O O O O Si O Si Si Si Si O O Si O O O Si Si Si Si O O O O Si O O O Si O O O O O O O O Si O O O O O O O O O Si O Si O Si O Si O O O Hf O O Hf O Hf Hf Hf O O Hf Hf O Hf O O O Hf O Hf O O O O O Hf Hf O O Hf O Hf O O O O O O Hf Hf O O Hf O O O O O Hf O Hf O O O Hf O Hf O O O Hf Hf O O Hf O O O O Hg Hg Hg O Ta O Ta O Hg O O O O O O Hg O O Hg", "tags": "0111101011101010110111000111001100110100100001010011111111011110001000012122112121212112222112111121222122111121111221221211222222122112121121211111111111111111111", "positions_angstrom": [[6.169, 8.598, 8.792], [0.547, 0.192, 11.888], [9.844, 3.199, 9.948], [9.742, 10.029, 11.234], [6.41, 5.567, 15.931], [3.147, 6.063, 7.033], [7.539, 6.662, 16.264], [7.966, 6.501, 6.29], [2.894, 7.32, 13.991], [9.17, 8.219, 13.463], [6.891, 4.455, 14.85], [3.481, 0.656, 8.453], [8.616, 4.707, 11.691], [1.668, 5.991, 7.723], [6.074, 5.613, 12.102], [1.436, 3.488, 6.424], [7.363, 5.462, 19.055], [1.776, 0.565, 12.888], [7.749, 8.847, 8.984], [8.757, 8.599, 14.965], [4.971, 1.146, 10.488], [1.956, 7.532, 11.567], [9.06, 3.06, 6.77], [9.16, 4.525, 7.414], [2.323, 1.757, 8.641], [10.077, 4.065, 11.306], [4.585, 4.922, 12.08], [2.014, 6.161, 10.735], [2.502, 4.258, 5.411], [5.231, 5.897, 5.633], [8.746, 7.823, 9.687], [0.033, 3.111, 12.508], [0.892, 1.212, 9.162], [1.892, 6.64, 9.203], [7.671, 5.985, 11.949], [8.902, 7.565, 16.234], [6.396, 6.218, 6.777], [1.851, 8.117, 13.05], [6.425, 4.864, 7.714], [9.197, 1.808, 7.803], [9.056, 8.555, 17.468], [5.918, 7.503, 7.633], [6.14, 3.351, 7.137], [2.119, 2.193, 7.088], [5.834, 2.175, 8.207], [2.949, 2.744, 9.804], [3.899, 4.96, 6.06], [3.493, 5.539, 11.055], [10.445, 3.09, 5.829], [4.702, 3.563, 6.388], [5.103, 6.455, 15.244], [2.889, 1.476, 12.138], [0.752, 5.188, 11.077], [8.292, 6.868, 13.176], [5.417, 8.249, 10.194], [3.849, 2.184, 11.066], [4.731, 3.358, 11.731], [9.086, 0.667, 10.273], [7.493, 2.953, 6.255], [3.896, 4.93, 13.57], [7.843, 6.999, 10.726], [9.967, 8.672, 10.344], [1.328, 1.182, 14.292], [9.209, 6.753, 8.621], [0.376, 6.528, 6.803], [5.028, 0.92, 8.871], [3.949, 1.868, 15.499], [9.854, 1.72, 9.286], [5.696, 10.062, 8.371], [9.309, 6.097, 7.173], [1.32, 4.409, 7.784], [3.573, 6.044, 14.694], [7.32, 9.618, 22.854], [5.589, 2.996, 20.974], [2.066, 1.883, 24.62], [5.571, 3.254, 23.144], [3.864, 3.084, 19.114], [9.115, 8.202, 20.974], [3.822, 5.838, 24.247], [2.135, 8.186, 21.08], [2.07, 3.253, 23.147], [5.587, 9.56, 19.206], [9.07, 8.504, 23.147], [5.584, 0.458, 20.786], [5.573, 4.692, 24.671], [7.282, 1.585, 20.518], [0.486, 6.988, 20.451], [7.319, 7.092, 22.663], [0.322, 5.839, 24.247], [0.317, 7.091, 22.663], [9.07, 7.134, 24.62], [7.208, 8.211, 19.227], [2.059, 9.923, 18.77], [5.572, 9.942, 24.67], [2.1, 2.063, 15.956], [5.284, 8.994, 17.036], [9.327, 5.759, 20.493], [8.936, 2.979, 20.994], [2.067, 7.132, 24.622], [0.494, 8.609, 19.178], [2.069, 8.503, 23.148], [7.322, 5.839, 24.246], [3.815, 7.091, 22.664], [5.364, 8.319, 20.935], [0.32, 0.59, 24.245], [0.32, 9.617, 22.857], [0.167, 1.672, 20.57], [5.566, 5.766, 20.74], [1.885, 0.577, 20.378], [7.28, 2.949, 18.986], [0.316, 1.841, 22.661], [1.953, 3.585, 17.493], [2.672, 5.743, 15.992], [8.935, 4.187, 19.231], [7.419, 6.788, 20.559], [9.07, 9.942, 24.67], [3.814, 1.841, 22.661], [5.613, 4.366, 19.218], [0.322, 4.368, 22.857], [2.071, 9.941, 24.671], [2.218, 3.013, 21.012], [5.568, 1.884, 24.616], [2.054, 5.646, 20.802], [3.786, 6.919, 20.593], [2.073, 4.691, 24.672], [3.821, 0.59, 24.245], [9.067, 1.884, 24.616], [3.82, 4.367, 22.857], [5.568, 7.134, 24.618], [9.07, 3.255, 23.145], [8.118, 1.743, 15.37], [7.321, 0.59, 24.243], [3.82, 9.617, 22.857], [7.286, 0.198, 18.906], [9.038, 0.428, 20.838], [5.57, 8.505, 23.146], [3.873, 1.628, 20.524], [7.316, 1.843, 22.66], [3.769, 5.544, 18.978], [8.958, 9.416, 19.286], [9.071, 4.692, 24.67], [3.522, 8.305, 18.986], [7.321, 4.37, 22.855], [5.688, 4.86, 17.186], [5.548, 8.926, 12.183], [5.521, 9.231, 14.836], [9.337, 2.518, 13.986], [2.459, 9.606, 13.141], [0.636, 4.984, 16.653], [10.196, 6.582, 16.038], [2.195, 4.213, 19.369], [9.552, 4.22, 17.304], [5.565, 2.944, 15.165], [0.87, 3.695, 15.306], [0.283, 7.995, 13.443], [3.935, 0.305, 18.943], [10.152, 0.664, 18.665], [1.01, 5.731, 18.541], [0.364, 3.339, 19.466], [9.179, 1.28, 16.988], [8.793, 9.47, 12.463], [1.819, 0.463, 17.121], [4.062, 7.177, 17.248]]}, "run_times": ["melt and quench of 2 cells with the learned potential PET-MAD, 64 runs (163 atoms): 2,090 to 4,747 s each on 4 vCPUs (AMD EPYC, Intel Xeon).", "r²SCAN relaxation, 121 runs (163 atoms): 178 to 1,068 s each on 16 vCPUs (AMD EPYC, Intel Xeon).", "HSE06 single point, 3 runs (163 atoms): 569 to 988 s each on 16 vCPUs (AMD EPYC, Intel Xeon)."]}